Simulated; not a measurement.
{"formula": "Sm2B4O9", "space_group": "P-1", "property": "band gap", "method": {"name": "HSE06, without phonons or spin–orbit coupling", "program": "our DFT code"}, "notes": ["Real 4f levels can lie within the gap, and absorb light below it.", "Coordinates of k are in the reciprocal axes of the conventional cell.", "The remaining notes are on the crystal's structure and ground state.", "Sm is calculated as trivalent, with its 4f electrons held in the core, so their moment and levels are left out. Its PAW file is pslibrary's, regenerated with an added f projector that was set by agreement with VASP.", "Sm's empty 4f level may really lie below the conduction band, and narrow the gap."], "structure": {"cell": {"a": 6.222, "b": 6.517, "c": 7.56, "alpha": 102.19, "beta": 96.97, "gamma": 102.61}, "sites": [["Sm", "2i", 0.0464, 0.0926, 0.2836], ["Sm", "2i", 0.3869, 0.6772, 0.3572], ["B", "2i", 0.1255, 0.3564, 0.6529], ["B", "2i", 0.1618, 0.6768, 0.925], ["B", "2i", 0.2282, 0.3343, 0.9804], ["B", "2i", 0.4948, 0.1507, 0.188], ["O", "2i", 0.0059, 0.7838, 0.0169], ["O", "2i", 0.0412, 0.5352, 0.7489], ["O", "2i", 0.0762, 0.8151, 0.4409], ["O", "2i", 0.2603, 0.2639, 0.7914], ["O", "2i", 0.2724, 0.5675, 0.037], ["O", "2i", 0.2774, 0.4066, 0.5267], ["O", "2i", 0.3142, 0.8614, 0.8805], ["O", "2i", 0.359, 0.2813, 0.1391], ["O", "2i", 0.4347, 0.0506, 0.3223]], "relaxed_in": "r²SCAN", "starting_structure": "a calculated one from the Materials Project"}, "values": {"band_gap_eV": 7.24, "gap_type": "indirect", "valence_top_at": "zone-boundary point k = (0, 0.5, −0.5)", "conduction_bottom_at": "zone-boundary point k = (0.5, −0.5, 0)", "least_direct_gap_eV": 7.28, "least_direct_gap_at": "zone-boundary point k = (0.5, −0.5, 0)"}, "ground_state": {"method": "r²SCAN", "program": "our DFT code", "energy_above_hull_meV_per_atom": 4, "band_gap_eV": 6.06, "magnetic_order_without_4f_moments": "none"}, "notes_on_the_results": {"on_the_method": {"known_error": "In our tests on 19 crystals other than halides to which it gave over 6 eV, HSE06 missed the measured gap, mostly an edge of absorption, by 0.65 eV on average, and was usually too narrow."}}, "run_times": {"this_property": ["Our DFT code, HSE06 single point with band energies (30 atoms, 18 k-points, bands at 8 k-points): 1.8 min on 16 vCPUs (AMD EPYC 9R45)."]}}